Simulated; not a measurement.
{"step": "Cu(hfac)2* → Cu(CF3C(O)CC(CF3)O)(hfac)* + H*", "covered_by": "hfac*, 2 in the cell, or 1.1 a nm²", "abbreviations": {"hfac": "hexafluoroacetylacetonate, C5HO2F6"}, "face": "θ-CuAl₂(001)", "about": "Part of a network of reactions for the thermal atomic layer deposition of CuAl2 on itself. The slab was cut from the crystal at rev-vdW-DF2's lattice (a = 6.044, c = 4.870 Å), and is 7.1 Å thick, with its lowest 55% of atoms held and Al outermost. In rev-vdW-DF2 it had the lowest surface energy of 29 endings of 9 low-index faces that aren't polar, each in its smallest cell, at chemical potentials midway between those of the film's equilibria with its two neighbouring solids. In rev-vdW-DF2's tests of this slab with Cl, CO and an adatom, a finer k-mesh than the energies' moved an energy of adsorption by up to 0.07 eV (5.8%), a wider cell (where the site was the same) by 0.02 eV (1.8%), and more held layers by 0.10 eV (8.0%), where the percentages are of those energies' mean size. The film is taken to be this form of the crystal, though it may grow in another, or be amorphous.", "method": "Plane-wave PAW DFT in our DFT code. rev-vdW-DF2 made the structures and vibrations, from starts that learned potentials proposed, and r²SCAN+rVV10, optB88-vdW and RPBE are single points on those structures. optB88-vdW is close kin to rev-vdW-DF2, so their agreement shows little. RPBE has no dispersion, so it binds large fragments too weakly, to the slab and to each other. A star marks what is adsorbed. Energies are electronic, with no zero-point energy unless they say so. PET-MAD ran with D3 dispersion. The slab is Al80Cu30, with its lowest 60 atoms held, in a cell of 1.83 nm² by 25 Å, with a dipole correction. Its k-mesh is 2×2 shifted for structures and 3×3 for energies, which are extrapolated from a Gaussian smearing of 0.2 eV. Each energy had a search for lower electronic states. rev-vdW-DF2's also tested for a magnet, and the other methods have spin only where it found one. In a bond or a structure the slab's atoms are marked (s) and the layer's (l), and z is from the slab's highest atom under the layer alone. Atoms count as bonded within 1.22 times the sum of their covalent radii plus 0.1 Å, and hollows of different stacking aren't told apart. Wavenumbers are with the slab held still, so by the reduced mass the stretch of a bond to one of its atoms is too low, by up to about half where that atom is much the lighter. The layer is held still too, so the stretch of a heavy atom's bond to one of its light atoms can be several times too low. The layer's copies are spectators, and whatever the equation names is added to them. Every structure has that same count, which stay whole on the slab but are arranged anew, and its energy is taken against the layer alone, as its own search arranged it, which needn't be the lowest way. What is added can squeeze the spectators into the rest of a small cell, which can cost more than on a wide face at this coverage. Only a metal atom that is added, bare or in a complex, may bond to spectators, and not if one of its ligands is their like. Any other bond to one counts as another species, and so as another step. Whether such a layer would form, or last at a process's temperature, isn't tested here. Each reactant and product is at its lowest found, in a cell of its own with the whole layer. But Cu(hfac)2* was sought by landing the free molecule, so a lower form may lie behind a barrier. A path may pass through such a form, and the values still count from the given one.", "the_layer_alone_in_rev-vdW-DF2": {"copies_by_their_bonds": {"C to 1 Al; O to 1 Al; O to 2 Al": 2}}, "search": "The learned potential PET-MAD began 18 scans and 40 guesses with the bonds half made, tried tops in 64 further arrangements of the spectators, and refined the lowest. DFT tried 2 of its lowest paths, and a lower one may exist. Moves between sites, of the spectators too, are taken to be faster than the step.", "known_errors": ["Against 15 barriers of small molecules on Ru, Rh, Ir and NiAl, derived from measurements (three are those of functionals that match molecular beams, one of them RPBE), the mean absolute error was 0.41 eV (46% of the mean size) in rev-vdW-DF2, 0.50 (55%) in r²SCAN+rVV10, 0.35 (39%) in optB88-vdW and 0.16 (18%) in RPBE. On average rev-vdW-DF2 put the 7 from the gas 0.56 eV (77%) too low, the 5 splittings on the surface 0.29 eV (31%) too low and the 3 recombinations 0.28 eV (22%) too high. In rev-vdW-DF2, 29 differences between them of over 0.2 eV (0.87 on average) were 58% off, and 86% had the right sign. So rev-vdW-DF2 missed our pass mark (0.2 eV and 25%, with differences under 50% off and 85% right in sign). RPBE met it. Trends between faces are barely tested. No measured case had a halogen, a precursor or a large ligand, or was on Mo or a silicide.", "In all 26 whole reactions that were checked against tabulated enthalpies (of metal halides, carbonyls and RuO₄), all four methods put the way from the gaseous precursor to the film too far uphill, by a mean 1.6 to 1.9 eV a molecule (47% to 57% of the mean size). Their spread doesn't show this error, and how it's shared among the steps is unknown.", "That check is of clean faces. Among spectators only two values were checked, water's binding among O on Ru and CO's barrier to burning among O on Rh (with 0.44 of a layer, against the measured 0.5), and the mean absolute error was 0.18 eV (20% of the mean size) in rev-vdW-DF2, 0.33 (37%) in r²SCAN+rVV10, 0.18 (21%) in optB88-vdW and 0.27 (30%) in RPBE. These are too few for a pass.", "A lower arrangement may exist. A fragment that is no step's reactant has seldom had such a start.", "Of 161 random states and tops on covered faces, a search twice as long from another seed found one lower by over 0.1 eV for 29 (18%), by 1.12 eV at most, and only a higher one for 25. It found one for 1 of the 2 that had none.", "In 14 random cases with no spin in the narrower cells, VASP's r²SCAN+rVV10 gave the saddles' heights over their two ends within 0.008 eV of this program's on average (1.0% of their mean size), and 0.04 eV at worst."], "outcome": "The top is a saddle that was converged on DFT's forces, with a negative curvature along its mode. DFT relaxations from its two sides gave the structures before and after it. Those could stop at 0.05 eV/Å, so either may be a shelf and no true minimum.", "top_above_the_reactants_eV": {"covered": {"rev-vdW-DF2": 2.59, "r²SCAN+rVV10": 2.93, "optB88-vdW": 2.59, "RPBE": 2.43, "range": "0.50 eV, 19% of their mean size (0.34 eV without RPBE)"}, "clean": {"rev-vdW-DF2": 2.24, "r²SCAN+rVV10": 2.59, "optB88-vdW": 2.13, "RPBE": 2.33}}, "top_above_the_free_molecule_eV": {"covered": {"rev-vdW-DF2": -3.07, "r²SCAN+rVV10": -3.31, "optB88-vdW": -3.76, "RPBE": 0.75, "range": "4.51 eV, 166% of their mean size (0.69 eV without RPBE)", "signs": "differ, but only by RPBE's"}, "clean": {"rev-vdW-DF2": -3.92, "r²SCAN+rVV10": -3.91, "optB88-vdW": -4.46, "RPBE": -0.94}}, "rise_of_the_top_from_the_clean_face_eV": {"rev-vdW-DF2": 0.84, "r²SCAN+rVV10": 0.6, "optB88-vdW": 0.7, "RPBE": 1.69, "range": "1.09 eV, 114% of their mean size (0.24 eV without RPBE)", "signs": "agree"}, "entrance": "PET-MAD pressed the molecule through the layer onto the slab and lifted it off in several ways, and DFT relaxed only the highest point of the lowest one or two, with the height of its centre held and springs that keep its bonds from stretching far, which can raise it. A point whose layer then moved by over 0.8 Å is passed over, so the easiest way in may be lower. It lay 4.6 Å from the slab, and at -0.27 eV against the free molecule in rev-vdW-DF2. So no clear barrier over the gas was seen, but the potential may hide one further in. The layer moved by up to 0.6 Å in that relaxation, so a point further in may lie higher.", "rates": {"about": "By transition-state theory, at kT/h over the highest in free energy of the top and the two sides, with no tunnelling, diffusion or count of equivalent paths. Where two fragments meet, a constant is per site, and is to be multiplied by both coverages. The adsorbate's atoms vibrate harmonically on a rigid slab, with imaginary modes and those under 50 cm⁻¹ raised to that, which understates the entropy of what is loosely bound. They leave out the layer's own vibrations and the entropy of its arrangements. The products apart have no energy here, so no rise to them is counted.", "°C": [200, 300, 400], "forward": {"rev-vdW-DF2_zero_point_change_to_the_top_eV": -0.26, "rev-vdW-DF2_prefactor_over_the_top_at_300_°C_per_s": "1.8e+13", "log10_rate_constant_per_s": {"rev-vdW-DF2": [-11.6, -7.2, -4.0], "r²SCAN+rVV10": [-15.3, -10.2, -6.6], "optB88-vdW": [-11.7, -7.2, -4.1], "RPBE": [-10.0, -5.8, -2.9], "range": [5.3, 4.4, 3.7], "range_without_RPBE": [3.7, 3.0, 2.6]}}, "from_the_gas": {"about": "Of an ideal gas that is trapped at every collision, and then either leaves or takes this step, on 15 sites a nm². It assumes a free way to where the path begins, which may be a ready hole in the layer, so the real chance may be orders of magnitude lower.", "collisions_per_site_and_s_at_10_Pa": [3700.0, 3400.0, 3100.0], "log10_chance_per_collision_if_the_way_in_is_free": {"rev-vdW-DF2": [0.0, 0.0, 0.0], "r²SCAN+rVV10": [0.0, 0.0, 0.0], "optB88-vdW": [0.0, 0.0, 0.0], "RPBE": [-13.0, -12.0, -11.2], "range": [13.0, 12.0, 11.2], "range_without_RPBE": [0.0, 0.0, 0.0]}}}, "in_rev-vdW-DF2": {"apart": {"Cu(hfac)2*": "Cu to 4 Al and 1 Cu; O to 1 Al (×3); C to 1 Al (×2); F to 1 Al; O to 2 Al"}, "along_the_path": {"before": {"eV_against_the_top_on_the_structures_mesh": -2.15, "parting_C18–H19_Å": 1.09, "bonded": "Cu to 4 Al and 1 Cu; O to 1 Al (×2); C to 1 Al (×2); F to 1 Al; C to 2 Al; O to 2 Al"}, "top": {"eV_against_the_top_on_the_structures_mesh": 0.0, "parting_C18–H19_Å": 1.92, "bonded": "Cu to 3 Al and 1 Cu; O to 1 Al (×2); C to 1 Al (×2); F to 1 Al; H to 1 Al; C to 2 Al; O to 2 Al"}, "after": {"eV_against_the_top_on_the_structures_mesh": -0.65, "parting_C18–H19_Å": 3.31, "bonded": "Cu to 3 Al and 1 Cu; O to 1 Al (×2); C to 1 Al (×2); F to 1 Al; H to 2 Al; C to 2 Al; O to 2 Al"}}, "at_the_top": {"bonds_to_the_slab_Å": {"Cu1–Al(s)": [2.48, 2.5, 2.77], "Cu1–Cu(s)": [2.52], "O2–Al(s)": [1.82], "C6–Al(s)": [2.1], "O7–Al(s)": [1.74], "F10–Al(s)": [2.11], "C18–Al(s)": [2.04], "H19–Al(s)": [1.8], "C20–Al(s)": [2.1, 2.44], "O21–Al(s)": [1.79, 1.91]}, "own_bonds_Å": {"Cu1–O2": 2.17, "O2–C3": 1.36, "C3–C4": 1.34, "C4–C6": 1.48, "C6–O7": 1.41, "C6–C8": 1.51, "C8–F9": 1.34, "C8–F10": 1.44, "C8–F11": 1.33, "C3–C12": 1.51, "C12–F13": 1.35, "C12–F14": 1.38, "C12–F15": 1.35, "Cu1–O16": 1.98, "O16–C17": 1.28, "C17–C18": 1.41, "C18–C20": 1.47, "C20–O21": 1.57, "C20–C22": 1.52, "C22–F23": 1.38, "C22–F24": 1.36, "C22–F25": 1.34, "C17–C26": 1.54, "C26–F27": 1.36, "C26–F28": 1.34, "C26–F29": 1.35}, "bader_charge_e": -5.58, "bader_charges_e": {"Cu1": 0.03, "O2": -1.34, "C3": 0.57, "C4": -0.03, "C6": 0.05, "O7": -1.34, "C8": 1.65, "F9": -0.64, "F10": -0.69, "F11": -0.61, "C12": 1.71, "F13": -0.63, "F14": -0.64, "F15": -0.62, "O16": -1.07, "C17": 0.81, "C18": -0.58, "C20": -0.17, "O21": -1.39, "C22": 1.73, "F23": -0.64, "F24": -0.62, "F25": -0.62, "C26": 1.76, "F27": -0.62, "F28": -0.62, "F29": -0.63}, "work_function_eV": {"the_layer_alone": 4.77, "with_it": 5.4}, "wavenumbers_cm-1": "885i 22 32 36 47 53 64 68 74 78 82 88 98 103 114 121 124 141 151 156 172 182 192 194 207 238 247 263 278 296 313 315 320 339 341 369 414 445 459 462 478 479 480 504 505 520 531 536 579 593 608 612 617 664 671 672 675 719 730 746 761 777 840 864 889 894 938 991 995 1009 1029 1049 1060 1109 1125 1137 1146 1155 1162 1201 1215 1263 1325 1326 1395 1650 3099", "to_the_nearest_spectators_Å": ["F15–H(l) 2.32", "F25–F(l) 2.55"], "structure_Å": "Cu1 0.00 0.00 1.24; O2 1.94 -0.87 1.68; C3 2.92 -0.62 2.59; C4 3.74 0.44 2.63; H5 4.52 0.44 3.39; C6 3.70 1.61 1.72; O7 2.43 1.89 1.19; C8 4.13 2.81 2.54; F9 5.40 2.71 2.97; F10 4.07 4.00 1.74; F11 3.34 3.09 3.58; C12 3.12 -1.76 3.56; F13 3.94 -1.46 4.58; F14 3.68 -2.83 2.90; F15 1.95 -2.20 4.07; O16 -1.21 0.12 2.80; C17 -2.20 0.94 2.86; C18 -2.61 1.77 1.80; H19 -4.50 1.86 1.49; C20 -2.38 3.20 1.56; O21 -1.07 3.15 0.69; C22 -1.93 4.07 2.73; F23 -1.44 5.28 2.27; F24 -0.92 3.51 3.44; F25 -2.93 4.35 3.57; C26 -3.04 0.78 4.14; F27 -3.81 -0.33 4.03; F28 -2.27 0.64 5.24; F29 -3.86 1.83 4.33; Cu(s) 0.30 0.37 -1.23; Al(s) -1.64 1.45 0.03; Al(s) -1.22 -1.50 -0.31; Al(s) 2.09 -1.22 -0.10; Al(s) 4.98 1.19 0.10; Al(s) 1.76 2.18 -0.39; Al(s) 4.07 4.53 -0.30; Al(s) -5.73 1.92 0.17; Al(s) -3.69 3.88 0.06; Al(s) -0.59 4.42 -0.49; H(l) 1.74 -4.42 3.43; F(l) -5.47 4.62 3.65"}}, "doubts": ["Some of these results are doubtful; see the notes after them."], "notes_on_the_results": {"doubts": ["Cu(hfac)2*, with the layer, moves an atom of the slab by about 0.87 Å, so it doesn't simply lie on the face as that was cut.", "On PET-MAD 41 of 112 starts of Cu(hfac)2* on the clean face broke up, so it may split as it lands. Its state is only the lowest that stayed whole.", "The top, with the layer, moves an atom of the slab by about 0.78 Å, so it doesn't simply lie on the face as that was cut.", "The clean face's top moves an atom of the slab by 0.8 Å, so it doesn't simply lie on the face as that was cut."]}, "run_times": ["a search for a fragment's layers with the learned potential PET-MAD (208 atoms): 3,384 s on 16 vCPUs (AMD EPYC).", "anneals by molecular dynamics, and relaxations with a learned potential, and not DFT (138 atoms): 66 s on one shared H100.", "relaxations with a learned potential, and not DFT (138 atoms): 2 s on one shared H100.", "rev-vdW-DF2 relaxation of a slab in our DFT code, 5 runs (138 atoms): 101 to 201 s each on 16 vCPUs (AMD EPYC).", "rev-vdW-DF2 single point on a slab in our DFT code, with a search for lower electronic states, 3 runs (138 to 167 atoms): 42 to 1,241 s each on 16 vCPUs (AMD EPYC, Intel Xeon).", "a search for a fragment's poses with the learned potential PET-MAD (139 atoms): 3,090 s on 16 vCPUs (AMD EPYC).", "a search for a step's saddles with the learned potential PET-MAD, 2 runs (139 to 167 atoms): 3,130 to 4,112 s each on 16 vCPUs (AMD EPYC, Intel Xeon).", "a search for a fragment's poses among spectators with the learned potential PET-MAD (167 atoms): 2,356 s on 16 vCPUs (AMD EPYC).", "rev-vdW-DF2 search for a saddle and its ends in our DFT code, with the learned potential PET-MAD choosing the steps (167 atoms): 2,701 s on 16 vCPUs (AMD EPYC).", "r²SCAN+rVV10 single point on a slab in our DFT code, with a search for lower electronic states, 2 runs (138 to 167 atoms): 188 s each on 16 vCPUs (AMD EPYC).", "optB88-vdW single point on a slab in our DFT code, with a search for lower electronic states, 2 runs (138 to 167 atoms): 77 to 84 s each on 16 vCPUs (AMD EPYC).", "RPBE single point on a slab in our DFT code, with a search for lower electronic states, 2 runs (138 to 167 atoms): 67 to 95 s each on 16 vCPUs (AMD EPYC).", "rev-vdW-DF2 force constants of an adsorbate by finite differences in our DFT code, 5 runs (167 atoms): 1,140 to 1,915 s each on 16 vCPUs (AMD EPYC, Intel Xeon)."]}